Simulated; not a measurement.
{"material": "Pd₈Al₂₁ with Ag on 8 of 16 Pd sites and Sn on 17 of 42 Al sites", "family": "alloyed compounds of solder joints and wire bonds", "design": {"compound": "Pd8Al21", "pad_additive": "Ag", "pad_percent": 50, "solder_additive": "Sn", "solder_percent": 40}, "formula": "Pd8Ag8Al25Sn17", "started_from": "a structure of the plain compound from a list of calculated crystals, which a learned potential may have relaxed", "space_group_of_that_start": "I4_1/a", "method": "r²SCAN, at 0 K, with the cell and atoms relaxed and without spin–orbit coupling", "check_against_measurements": {"summary": "For plain compounds the change of volume passed its check against diffraction, where differences between two missed by 1.6 percentage points (root mean square, 106 crystals), or 2.1 for those of Fe and Co (19). So did an additive's effect on it in alloys without Fe or Co, missing by 0.8 in 10 series. The heat was compared with calorimetry on 52 crystals, and on 11 additions, whose effects it missed by 3.7 kJ for each mole of atoms, against a bar of 2.5, and the energy above rivals is unchecked.", "properties": {"change of volume": {"bar": "missed, with an error in an additive's effect of 1.01 percentage points in alloys with Fe or Co, the only ones that missed, against a bar of 1 and 1.7 for predicting no change", "least_change_taken_as_resolved": "2.2 percentage points"}, "heat of reaction": {"bar": "missed, with an error in a change of 11 kJ for each mole of atoms, against a bar of 8 and 27 for predicting no change", "least_change_taken_as_resolved": "11.1 kJ/mol of atoms"}}}, "warnings": "The compound is in the lowest of the ordered structures that were tried, which isn't always the one that is known, and it may form only when hot or under pressure. Most measured compounds of Cu, Ni, Fe and Co give out more heat than is calculated, so a positive heat needn't mean that one doesn't form. The rivals are the elements and a list of binary compounds, calculated in the same way, with no solid solutions or ternary compounds. Phonons aren't tested.", "volume_change_on_forming_from_the_solid_elements_percent": -0.11, "heat_of_formation_kJ_per_mole_of_atoms": -13.17, "energy_above_its_rivals_kJ_per_mole_of_atoms": 14.46, "rivals_lowest_mixture_by_shares_of_the_atoms": {"Sn": 0.293, "AgAl": 0.276, "Pd2Al3": 0.153, "Pd8Al21": 0.278}, "largest_move_of_an_atom_on_relaxing_angstrom": 0.69, "largest_strain_of_the_cells_shape_percent": 3.0, "passes_the_test_of_stability": false, "test_of_stability": "On relaxing, no atom moves by over 0.6 Å and the cell's shape strains by at most 12%. The crystal also lies at most 5 kJ for each mole of atoms above its rivals, or, if the compound without additives already lies above its own rivals, at most 5 kJ more than that.", "volume_cubic_angstrom_per_atom": 19.36, "density_g_per_cm3": 6.517, "structure_before_relaxing": {"cell_angstrom": [[11.4213, 0.0, 0.0], [-5.6572, 9.9218, 0.0], [-2.8821, -4.9609, 9.8757]], "symbols": ["Sn", "Sn", "Al", "Al", "Al", "Al", "Al", "Al", "Al", "Al", "Al", "Al", "Al", "Al", "Al", "Al", "Al", "Al", "Al", "Al", "Al", "Al", "Al", "Al", "Al", "Al", "Al", "Sn", "Sn", "Sn", "Sn", "Sn", "Sn", "Sn", "Sn", "Sn", "Sn", "Sn", "Sn", "Sn", "Sn", "Sn", "Ag", "Ag", "Ag", "Ag", "Ag", "Ag", "Ag", "Ag", "Pd", "Pd", "Pd", "Pd", "Pd", "Pd", "Pd", "Pd"], "fractional_positions": [[0.0, 0.0, 0.0], [0.75, 0.25, 0.5], [0.54701, 0.68951, 0.03291], [0.2641, 0.79701, 0.35749], [0.43951, 0.90661, 0.64251], [0.65661, 0.5141, 0.96709], [0.20299, 0.56049, 0.46709], [0.4859, 0.45299, 0.14251], [0.31049, 0.34339, 0.85749], [0.09339, 0.7359, 0.53291], [0.80154, 0.63585, 0.33634], [0.2152, 0.05154, 0.66569], [0.38585, 0.54951, 0.33431], [0.29951, 0.4652, 0.66366], [0.94846, 0.61415, 0.16366], [0.5348, 0.19846, 0.83431], [0.36415, 0.70049, 0.16569], [0.45049, 0.7848, 0.83634], [0.7576, 0.76379, 0.56969], [0.9379, 0.0076, 0.49381], [0.51379, 0.44409, 0.50619], [0.19409, 0.1879, 0.43031], [0.9924, 0.48621, 0.93031], [0.8121, 0.2424, 0.00619], [0.23621, 0.80591, 0.99381], [0.55591, 0.0621, 0.06969], [0.764, 0.99147, 0.79114], [0.72286, 0.014, 0.27253], [0.74147, 0.45033, 0.72747], [0.20033, 0.97286, 0.20886], [0.986, 0.25853, 0.70886], [0.02714, 0.236, 0.22747], [0.00853, 0.79967, 0.77253], [0.54967, 0.27714, 0.29114], [0.6814, 0.70046, 0.83043], [0.60097, 0.9314, 0.48094], [0.45046, 0.12004, 0.51906], [0.87004, 0.85097, 0.16957], [0.0686, 0.54954, 0.66957], [0.14903, 0.3186, 0.01906], [0.29954, 0.12996, 0.98094], [0.87996, 0.39903, 0.33043], [0.80887, 0.53315, 0.53394], [0.02493, 0.05887, 0.77571], [0.28315, 0.24922, 0.22429], [0.99922, 0.27493, 0.46606], [0.94113, 0.71685, 0.96606], [0.72507, 0.19113, 0.72429], [0.46685, 0.00078, 0.27571], [0.75078, 0.97507, 0.03394], [0.10525, 0.49286, 0.18812], [0.66713, 0.35525, 0.11239], [0.24285, 0.55474, 0.88761], [0.30474, 0.91713, 0.81188], [0.64475, 0.75715, 0.31188], [0.08287, 0.89475, 0.38761], [0.50715, 0.69526, 0.61239], [0.44526, 0.33287, 0.68812]]}, "structure_after_relaxing": {"cell_angstrom": [[11.5026, -0.2098, 0.033], [-5.8791, 9.8414, 0.0362], [-2.7841, -4.7646, 9.9943]], "symbols": ["Sn", "Sn", "Al", "Al", "Al", "Al", "Al", "Al", "Al", "Al", "Al", "Al", "Al", "Al", "Al", "Al", "Al", "Al", "Al", "Al", "Al", "Al", "Al", "Al", "Al", "Al", "Al", "Sn", "Sn", "Sn", "Sn", "Sn", "Sn", "Sn", "Sn", "Sn", "Sn", "Sn", "Sn", "Sn", "Sn", "Sn", "Ag", "Ag", "Ag", "Ag", "Ag", "Ag", "Ag", "Ag", "Pd", "Pd", "Pd", "Pd", "Pd", "Pd", "Pd", "Pd"], "fractional_positions": [[-0.00523, 0.0065, -0.00421], [0.74324, 0.24714, 0.49349], [0.53759, 0.6742, 0.03102], [0.26278, 0.79502, 0.36587], [0.44035, 0.90665, 0.64524], [0.64499, 0.51118, 0.96231], [0.21869, 0.58459, 0.47148], [0.49882, 0.46221, 0.1331], [0.32865, 0.36118, 0.86526], [0.12101, 0.74953, 0.54092], [0.79868, 0.63826, 0.33474], [0.21245, 0.04647, 0.66222], [0.39037, 0.5569, 0.34144], [0.30696, 0.46756, 0.66822], [0.9559, 0.61628, 0.16808], [0.53529, 0.20641, 0.84], [0.36411, 0.69892, 0.16209], [0.44526, 0.78567, 0.83142], [0.70467, 0.74008, 0.5357], [0.92131, -0.04536, 0.47037], [0.48774, 0.45842, 0.53616], [0.20029, 0.16984, 0.46553], [1.04289, 0.50645, 0.9646], [0.83141, 0.29668, 0.03421], [0.26017, 0.79125, 0.9633], [0.54924, 0.08244, 0.03604], [0.73799, 0.97523, 0.76139], [0.72145, -0.00415, 0.25128], [0.73352, 0.45737, 0.74322], [0.20997, 0.97102, 0.22522], [1.00038, 0.2514, 0.73843], [0.0237, 0.2562, 0.2454], [0.01501, 0.77312, 0.75076], [0.53064, 0.27557, 0.26411], [0.66893, 0.71591, 0.8375], [0.58505, 0.91038, 0.46937], [0.4424, 0.11445, 0.53472], [0.86419, 0.82711, 0.17397], [0.08054, 0.52865, 0.65878], [0.18096, 0.35029, 0.04597], [0.29188, 0.12926, 0.95554], [0.88722, 0.43073, 0.33092], [0.74623, 0.53094, 0.51782], [-0.02372, -0.00686, 0.72239], [0.28651, 0.26905, 0.28352], [1.01372, 0.23332, 0.48615], [0.99293, 0.70987, 0.97646], [0.75298, 0.2213, 0.77716], [0.45893, -0.01833, 0.21732], [0.7353, 1.0164, 0.00704], [0.13243, 0.52562, 0.20955], [0.67724, 0.38107, 0.10302], [0.27107, 0.56569, 0.89065], [0.32531, 0.9315, 0.8024], [0.62118, 0.72911, 0.29334], [0.07704, 0.87183, 0.39719], [0.48453, 0.69124, 0.61181], [0.42687, 0.32126, 0.699]]}, "additives_sites": "One ordered arrangement, the lowest that the learned potential PET-MAD found on relaxing candidates. It also gave the starting volume.", "run_times": ["search of arrangements with the learned potential PET-MAD (58 atoms): 2,856 s on 16 vCPUs (Intel Xeon).", "r²SCAN relaxation of the cell (58 atoms): 3,987 s on 16 vCPUs (Intel Xeon).", "r²SCAN relaxation of the cell (58 atoms): 2,319 s on 60 vCPUs (AMD EPYC).", "r²SCAN bands in the DFT code (58 atoms): 384 s on 60 vCPUs (AMD EPYC)."]}